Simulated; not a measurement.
{"formula": "K3SbS4", "space_group": "Cmc2_1", "property": "relaxed structure and ground state", "method": {"name": "PBEsol", "program": "dft", "in_general": "The crystal is relaxed with density functional theory in a plane-wave PAW code, using PBEsol, a GGA functional, with spin. DFT starts from a learned potential's guess (PET-MAD or PET-OMat) where that lies near the starting structure, and from the starting structure too where the guess goes far. A few collinear magnetic orders are tried wherever a moment survives, and the relaxation keeps the starting symmetry unless such an order lowers it. All this is at 0 K, for perfectly ordered crystals, without zero-point energy, spin–orbit coupling, a Hubbard U or long-range dispersion forces."}, "structure": {"cell": {"a": 10.586, "b": 11.266, "c": 7.648}, "sites": [["K", "4a", 0, 0.2011, 0], ["K", "8b", 0.2227, 0.4678, 0.0091], ["Sb", "4a", 0, 0.2566, 0.5013], ["S", "4a", 0, 0.0713, 0.3572], ["S", "4a", 0, 0.4112, 0.2932], ["S", "8b", 0.1813, 0.2721, 0.6777]], "relaxed_in": "PBEsol", "starting_structure": "a measured one from the Crystallography Open Database", "before_relaxation": {"space_group": "Cmc2_1", "cell": {"a": 10.712, "b": 11.289, "c": 7.705}, "sites": [["K", "4a", 0, 0.2007, 0], ["K", "8b", 0.2232, 0.4699, 0.0078], ["Sb", "4a", 0, 0.2547, 0.4996], ["S", "4a", 0, 0.071, 0.3553], ["S", "4a", 0, 0.4091, 0.2957], ["S", "8b", 0.1778, 0.2692, 0.6748]]}}, "values": {"volume_Å3_per_atom": 28.51, "density_g_per_cm3": 2.67, "formation_energy_eV_per_atom": -0.896, "band_gap_eV": 2.17, "least_direct_gap_eV": 2.17, "magnetic_order": "none"}, "measured": ["Measured at an unlisted temperature: a = 10.712 Å, b = 11.289 Å and c = 7.705 Å (Bensch and Dürichen, Zeitschrift für Kristallographie - New Crystal Structures 212, 95, 1997; COD 8103946). The relaxed volume is 2.1% smaller. In the measured cell, the relaxed fractional coordinates put every atom within 0.06 Å of its measured place."], "notes_on_the_results": {"notes": ["Relaxed K₃SbS₄: space group Cmc2_1, 16 atoms in the primitive cell, 28.51 Å³ per atom, 2.67 g/cm³", "Neighbours: K1 has 7 S at 3.10 to 3.65 Å. K2 has 6 S at 3.16 to 3.39 Å. Sb has 4 S (2 at 2.35 and 2 at 2.36 Å) [SbS₄ tetrahedron]. S1 has 1 Sb at 2.36 Å and 4 K (1 at 3.10, 2 at 3.19 and 1 at 3.26 Å). S2 has 1 Sb at 2.36 Å and 5 K (2 at 3.18, 1 at 3.26 and 2 at 3.27 Å). S3 has 1 Sb at 2.35 Å and 5 K at 3.16 to 3.65 Å. The shortest K–K distance is 3.82 Å and K–Sb 3.87 Å.", "Formation energy: −0.896 eV per atom, from bcc K (space group Im-3m), rhombohedral Sb (space group R-3m) and orthorhombic S₈ (space group Fddd).", "Magnetism: no moments survive from a start with parallel spins.", "Band gap (PBEsol): 2.17 eV, direct, at Γ."]}, "run_times": {"this_calculation": ["PBEsol single point, 2 runs (16 atoms): 14 s (3×3×3 k-mesh, spin-polarised) and 14 s (96 k-points) on 4 vCPUs (AMD EPYC).", "PBEsol relaxation (16 atoms, 3×3×3 k-mesh, 6 steps): 12 s on 4 vCPUs (AMD EPYC).", "PBEsol single point with band energies, 2 runs (16 atoms, 3×3×3 k-mesh): 7 s (bands at 4 k-points) and 13 s (bands at 33 k-points) on 4 vCPUs (AMD EPYC).", "Together these used 4.0 vCPU-minutes."]}}